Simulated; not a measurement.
{"formula": "Cs2TiF6", "space_group": "Fm-3m", "property": "Seebeck coefficient against doping and temperature", "of": {"carriers": "electrons"}, "method": {"name": "Boltzmann equation at a constant relaxation time, on HSE06's bands with spin–orbit coupling, as our own script fitted them to its levels and r²SCAN's", "program": "The DFT code and BoltzTraP2 26.3.1", "known_error": "In our only tests with gaps over 1 eV in r²SCAN, on three oxides and TiCoSb, whose gaps reach 2.2 eV, it fell short of all 14 measured coefficients, typically by a third."}, "notes": ["BoltzTraP2 interpolated the bands from 16 k-points that symmetry leaves distinct, and misses further points near the edges by about 1 meV.", "Each mass is that of one parabolic band with as many electrons and the same conductivity or Seebeck coefficient.", "While one sign of carrier conducts, the coefficient depends on how the relaxation time changes with energy, and not on its length. The second set of values has scattering in proportion to the density of states, which in doped crystals missed measurements by more, nearly always falling short, and sometimes had the wrong sign.", "Doping only moves the Fermi level in the static crystal's bands, which is crude at 10²¹ per cm³. Phonon drag and polarons are left out, and whether the crystal can be so doped or so heated isn't calculated.", "The remaining notes are on the crystal's structure and ground state.", "The gap of a halide in r²SCAN is typically 25 to 35% too narrow, by our tests."], "caution": "Some of these results are doubtful; see the notes after them.", "structure": {"cell": {"a": 9.034}, "sites": [["Cs", "8c", 0.25, 0.25, 0.25], ["Ti", "4a", 0, 0, 0], ["F", "24e", 0.2074, 0, 0]], "relaxed_in": "r²SCAN", "starting_structure": "a calculated one from the Materials Cloud three-dimensional crystals database, as copied in the data set Massive Atomic Diversity"}, "values": {"net_doping_per_cm3": [1e+18, 1e+19, 1e+20, 1e+21], "seebeck_coefficient_microvolt_per_K": {"300 K": [-832, -634, -435, -236], "600 K": [-869, -671, -472, -272], "900 K": [-880, -682, -483, -282]}, "seebeck_coefficient_with_scattering_by_density_of_states_microvolt_per_K": {"300 K": [-796, -597, -399, -200], "600 K": [-850, -652, -453, -253], "900 K": [-868, -670, -471, -271]}, "conductivity_over_relaxation_time_1e18_per_ohm_m_s": {"300 K": [0.0006, 0.006, 0.059, 0.54], "600 K": [0.00025, 0.0025, 0.025, 0.24], "900 K": [0.00016, 0.0016, 0.016, 0.15]}, "fermi_level_above_the_conduction_band_bottom_eV": {"300 K": [-0.22, -0.16, -0.1, -0.04], "600 K": [-0.48, -0.36, -0.24, -0.12], "900 K": [-0.75, -0.57, -0.39, -0.21]}, "conductivity_mass_in_electron_masses": {"300 K": [47, 47, 48, 52], "600 K": [110, 110, 110, 120], "900 K": [180, 180, 180, 180]}, "seebeck_mass_in_electron_masses": {"300 K": [14, 14, 14, 13], "600 K": [9.2, 9.2, 9.1, 8.8], "900 K": [6.7, 6.7, 6.6, 6.4]}, "highest_power_factor_over_relaxation_time_1e10_W_per_m_K2_s": {"300 K": 3.0, "600 K": 1.8, "900 K": 1.2}, "doping_at_that_power_factor_per_cm3": {"300 K": 1e+21, "600 K": 1e+21, "900 K": 1e+21}, "seebeck_coefficient_at_that_power_factor_microvolt_per_K": {"300 K": -236, "600 K": -272, "900 K": -282}, "gap_of_these_bands_eV": 7.32}, "ground_state": {"method": "r²SCAN", "program": "dft", "energy_above_hull_meV_per_atom": 7, "magnetic_order": "none"}, "notes_on_the_results": {"notes": ["The electrons are so heavy that they may hop rather than move in bands, which the calculation assumes.", "The bands are r²SCAN's, corrected by a fit to HSE06's own levels at 16 k-points. Near the edges the fit misses a point that is left out of it by about 2 meV, on average.", "The bands have a gap of 7.32 eV, against a gap of 5.66 eV in r²SCAN with spin–orbit coupling.", "Within 0.3 eV of their bottom, the conduction bands have minima at X (3 valleys), at Γ (one valley, 0.04 eV higher) and at Γ (one valley, 0.07 eV higher). Valleys with a barrier of under 15 meV between them count as one.", "The highest power factor is sought among the dopings of 10¹⁷ to 10²¹ per cm³ that give the coefficient the carriers' own sign, and leave the Fermi level within 0.5 eV of the gap. At 300, 600 and 900 K it is still rising at one of those limits.", "The remaining notes are on the crystal's structure and ground state.", "The crystal lies 7 meV per atom above another structure of this formula, a measured one (COD 1567265) in space group P-3m1."]}, "run_times": {"this_property": ["r²SCAN+SOC single point with band energies, 3 runs (9 atoms, 4×4×4 k-mesh): from 10 s (bands at 4 k-points) to 16 s (bands at 16 k-points) on 4 vCPUs (Intel Xeon), summing to 37 s.", "r²SCAN+SOC single point with band energies (9 atoms, 4×4×4 k-mesh, bands at 40 k-points): 8 s on 16 vCPUs (AMD EPYC).", "Gaussian-process model of a hybrid's correction to the bands, 3 runs: 1 to 2 s each on 4 vCPUs (Intel Xeon), summing to 4 s.", "HSE06+SOC single point with band energies (9 atoms, 3×3×3 k-mesh, bands at 12 k-points, light settings): 34 s on 16 vCPUs (Intel Xeon).", "BoltzTraP2, band interpolation and Boltzmann transport (9 atoms, 15 bands, 16 irreducible k-points): 7 s on 4 vCPUs (Intel Xeon).", "BoltzTraP2, band interpolation and search for valleys (9 atoms, 15 bands, 16 irreducible k-points): 3 s on 4 vCPUs (Intel Xeon).", "Together these used 15 vCPU-minutes."]}}